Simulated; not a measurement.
{"formula": "Ba3In8Sn3", "space_group": "Immm", "property": "plasma frequency and Fermi velocity", "method": {"name": "r²SCAN", "program": "The DFT code and BoltzTraP2 26.3.1", "known_error": "In our tests on 28 metals, its plasma frequencies missed the measured ones by 13% in the median and were mostly too high, most of all in the magnets Fe and FeSn, at 1.7 and 2.6 times the measured."}, "notes": ["BoltzTraP2 interpolated the bands from 11362 irreducible k-points. The sums over the Fermi surface are at 300 K, without spin–orbit coupling. The plasma frequency is Drude's, unscreened. All electrons are taken to have one mean free path λ, which isn't calculated. Correlations that make electrons heavier are left out.", "The remaining notes are on the crystal's structure and ground state.", "r²SCAN puts grey tin, the reference for Sn, about 0.1 eV per atom too far below white tin, the metal (against the real difference in Mehl et al., arXiv:2010.07168). So a metal's formation energy can be about 0.1 eV too high for each Sn atom, as our fit to measured intermetallics also finds, with a wide scatter. That changes its energy above the hull only where elemental Sn is a competing phase."], "values": {"plasma_frequency_eV": 3.45, "rms_fermi_velocity_1e5_m_per_s": 6.24, "resistivity_times_mean_free_path_1e-16_ohm_m2": 27.6, "lowest_plasma_frequency_eV": 3.07, "highest_plasma_frequency_eV": 3.78, "resistivity_times_mean_free_path_along_best_axis_1e-16_ohm_m2": 22.8, "resistivity_times_mean_free_path_along_worst_axis_1e-16_ohm_m2": 33.7}, "structure": {"cell": {"a": 5.052, "b": 11.381, "c": 14.804}, "sites": [["Ba", "2a", 0, 0, 0], ["Ba", "4i", 0, 0, 0.3189], ["In", "8l", 0, 0.2695, 0.1479], ["In", "8l", 0, 0.372, 0.3358], ["Sn", "2d", 0.5, 0, 0.5], ["Sn", "4h", 0, 0.2144, 0.5]], "relaxed_in": "r²SCAN", "starting_structure": "a calculated one from the Alexandria database"}, "ground_state": {"method": "r²SCAN", "program": "dft", "energy_above_hull_meV_per_atom": 55, "magnetic_order": "none"}, "notes_on_the_results": {"notes": ["The plasma frequency is 3.78 eV along a, 3.47 along c and 3.07 along b, with a root mean square of 3.45. On their own k-mesh, these sums have 0.36 states per eV and atom at the Fermi level.", "The resistivity times λ is 22.8 × 10⁻¹⁶ Ω m² along a, 28.5 along c and 33.7 along b, with a harmonic mean of 27.6."]}, "run_times": {"this_property": ["r²SCAN single point with band energies, 19 runs (14 atoms, 135 k-points): from 16 s (bands at 37 k-points) to 4.5 min (bands at 1,893 k-points) on 16 vCPUs, summing to 28 min.", "BoltzTraP2, band interpolation and Boltzmann transport, 5 runs (14 atoms, 7 bands): from 3 s (37 irreducible k-points) to 11 s (1,491 irreducible k-points) on 4 vCPUs (Intel Xeon), summing to 26 s.", "BoltzTraP2, band interpolation and Boltzmann transport, 2 runs (14 atoms, 7 bands): 64 s (4,063 irreducible k-points) and 8.0 min (11,362 irreducible k-points) on 32 vCPUs (AMD EPYC).", "Together these used 12 vCPU-hours."]}}